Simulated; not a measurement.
{"formula": "Mn2Ni3Zn", "space_group": "P4/mmm", "property": "plasma frequency and Fermi velocity", "method": {"name": "r²SCAN", "program": "The DFT code and BoltzTraP2 26.3.1", "known_error": "In our tests on 28 metals, its plasma frequencies missed the measured ones by 13% in the median and were mostly too high, most of all in the magnets Fe and FeSn, at 1.7 and 2.6 times the measured."}, "notes": ["BoltzTraP2 interpolated the bands from 654 irreducible k-points. The sums over the Fermi surface are at 300 K, without spin–orbit coupling. The plasma frequency is Drude's, unscreened. All electrons are taken to have one mean free path λ, which isn't calculated. Correlations that make electrons heavier are left out.", "These are the figures of the magnetic order that is given, and can change much with that order.", "The remaining notes are on the crystal's structure and ground state.", "r²SCAN can give a metal moments that are too large, or that the real one lacks, and can choose the wrong order.", "r²SCAN's large moments on Mn made several metals' volumes over 5% too large in our tests."], "values": {"plasma_frequency_eV": 5.82, "rms_fermi_velocity_1e5_m_per_s": 6.87, "resistivity_times_mean_free_path_1e-16_ohm_m2": 12.4, "lowest_plasma_frequency_eV": 5.78, "highest_plasma_frequency_eV": 5.92, "resistivity_times_mean_free_path_along_best_axis_1e-16_ohm_m2": 11.8, "resistivity_times_mean_free_path_along_worst_axis_1e-16_ohm_m2": 13.8, "spin_polarisation_of_current_percent": 89}, "structure": {"cell": {"a": 2.915, "c": 8.559}, "sites": [["Mn", "2g", 0, 0, 0.1708], ["Ni", "1c", 0.5, 0.5, 0], ["Ni", "2h", 0.5, 0.5, 0.3364], ["Zn", "1b", 0, 0, 0.5]], "relaxed_in": "r²SCAN", "starting_structure": "a calculated one from the Alexandria database"}, "ground_state": {"method": "r²SCAN", "program": "dft", "energy_above_hull_meV_per_atom": 10, "magnetic_order": "ferromagnetic"}, "notes_on_the_results": {"notes": ["The plasma frequency is 5.78 eV in the ab plane and 5.92 along c, with a root mean square of 5.82.", "The resistivity times λ is 11.8 × 10⁻¹⁶ Ω m² in the ab plane and 13.8 along c, with a harmonic mean of 12.4.", "The mean plasma frequency is 5.66 eV for the majority spin and 1.38 eV for the minority spin, which add in squares. In these sums the two spins have 0.16 and 0.18 states per eV and atom, with root-mean-square velocities of 9.77 and 2.24 × 10⁵ m/s. With one relaxation time, the current's spin polarisation is 89%, in favour of the majority spin."]}, "run_times": {"this_property": ["r²SCAN single point with band energies (6 atoms, 1,152 k-points, bands at 105 k-points, spin-polarised): 59 s on 4 vCPUs (Intel Xeon).", "r²SCAN single point with band energies, 4 runs (6 atoms, 1,152 k-points, spin-polarised): from 16 s (bands at 320 k-points) to 23 s (bands at 270 k-points) on 16 vCPUs (Intel Xeon), summing to 83 s.", "BoltzTraP2, band interpolation and Boltzmann transport, 3 runs (6 atoms): from 25 s (13 bands, 270 irreducible k-points) to 28 s (13 bands, 654 irreducible k-points) on 4 vCPUs (Intel Xeon), summing to 79 s.", "Together these used 31 vCPU-minutes."]}}